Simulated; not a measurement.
{"formula": "CsTi2Cl7", "space_group": "P2/c", "property": "electronic permittivity and Born charges", "method": {"name": "HSE06 perturbation theory, with the ions held, on the structure from r²SCAN+U+rVV10 (U = 1.4 eV on Ti), in its magnetic order", "program": "dft", "known_error": "In our tests of HSE06 on 15 magnetic insulators, beside four in which it gave no value or didn't finish, the electronic permittivity was typically 6% from the measured one, and no crystal's mean error was much over 10%, except in two compounds of Eu, whose values were 20 and 51% too high."}, "notes": ["The indices and the reflectance, at normal incidence, hold well below the gap and above the vibrations, and the polarisability is by Clausius and Mossotti's relation. A single permittivity is a mean over directions, and the single index and the reflectance follow from the mean electronic permittivity. The principal indices are listed lowest first, and the birefringence is their spread.", "Tensors have x along a and y in the plane of a and b, and a Born tensor is that of the atom at its site's listed position, with a row for each direction of the field. An element's sites are numbered in the structure's order.", "The structure's stability wasn't tested in HSE06.", "The remaining notes are on the crystal's structure and ground state.", "In our tests on five chlorides and bromides, the gap in r²SCAN with a U was up to 1.5 eV too narrow.", "r²SCAN+U+rVV10 can choose the wrong magnetic order, or give one to a crystal that really has none.", "A U can give moments to a compound with one d electron that really has none, as it does the metal SrVO₃, and VO₂, whose ions really pair."], "values": {"electronic_permittivity": 3.24, "refractive_index": 1.8, "principal_refractive_indices": [1.755, 1.819, 1.829], "birefringence": 0.074, "reflectance_below_the_gap": 0.082, "electronic_polarisability_Å3_per_formula_unit": 26.4, "electronic_permittivity_tensor": [[3.21, 0, -0.13], [0, 3.31, 0], [-0.13, 0, 3.21]], "born_charges_e": [{"site": "Cs", "mean": 1.44, "tensor": [[1.56, 0, -0.08], [0, 1.4, 0], [0.03, 0, 1.36]]}, {"site": "Ti", "mean": 3.21, "tensor": [[3.2, -0.38, -0.45], [-0.38, 3.38, 0.01], [-0.52, -0.16, 3.06]]}, {"site": "Cl1", "mean": -1.17, "tensor": [[-0.63, 0, -0.23], [0, -0.7, 0], [-0.27, 0, -2.18]]}, {"site": "Cl2", "mean": -1.12, "tensor": [[-1.79, 0.45, 0.5], [0.34, -0.86, -0.12], [0.47, -0.15, -0.72]]}, {"site": "Cl3", "mean": -1.16, "tensor": [[-1.21, -0.21, 0.21], [-0.29, -1.45, 0.46], [0.26, 0.42, -0.84]]}, {"site": "Cl4", "mean": -1.06, "tensor": [[-0.67, -0.42, -0.1], [-0.41, -1.42, 0.25], [-0.1, 0.24, -1.09]]}]}, "structure": {"cell": {"a": 6.916, "b": 6.232, "c": 12.014, "beta": 92.28}, "sites": [["Cs", "2e", 0, 0.1239, 0.25], ["Ti", "4g", 0.4281, 0.2593, 0.5683], ["Cl", "2f", 0.5, 0.9217, 0.25], ["Cl", "4g", 0.1356, 0.377, 0.6237], ["Cl", "4g", 0.2746, 0.0821, 0.9972], ["Cl", "4g", 0.383, 0.4245, 0.3822]], "relaxed_in": "r²SCAN+U+rVV10 (U = 1.4 eV on Ti)", "starting_structure": "a measured one from the Crystallography Open Database"}, "ground_state": {"method": "r²SCAN+U+rVV10", "program": "dft", "energy_above_hull_meV_per_atom": 0, "magnetic_order": "antiferromagnetic", "kind_of_order_is_decided_in_this_method": false}, "run_times": {"this_property": ["HSE06 single point (40 atoms, 4 k-points, spin-polarised): 14 min on 16 vCPUs (Intel Xeon).", "HSE06 DFPT permittivity and Born charges with their ground state (40 atoms, 4 k-points, spin-polarised): 2.5 h on 32 vCPUs (Intel Xeon).", "Together these used 83 vCPU-hours."]}}